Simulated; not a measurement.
{"material": "amorphous Ga₀.₆Zr₀.₄O₁.₇ on Si₃Ge", "family": "amorphous insulators on silicon, germanium and other cubic channels", "design": {"channel": "Si3Ge", "host": "Ga", "guest": "Zr", "share": 0.4, "nitrogen": 0}, "what": "one periodic stack of amorphous Ga₀.₆Zr₀.₄O₁.₇ and Si₃Ge(001), with two interfaces", "formula": "Ga28Zr19Ge24O96Si64", "method": "A stack is periodic, with two abrupt interfaces on Si₃Ge(001), and has no native oxide, interlayer, hydrogen or fixed charge. The insulator has just enough extra anions to take the electrons of the faces' cut bonds. The channel is an unstrained, ordered cell of eight atoms, and not a random alloy. The insulator was melted and quenched between the faces by the learned potential PET-MAD, with every mass set to 25 u, under restraints that keep the channel whole, its back bonds free of anions, the anions apart and the film unpolarised. Then r²SCAN relaxed it for up to about eight steps at one k-point, with the channel's inner planes held, and lined up the two sides by the potentials at their atoms. The insulator's edges are medians over 6 cells of the glass alone, which PET-MAD quenched and r²SCAN relaxed. They are from PBE0 with 1/ε∞ of exact exchange, in one snapshot of PET-MAD's zero-point and 300 K vibrations. The channel's edges are HSE06's at r²SCAN's lattice, with the valence edge raised as spin–orbit coupling raises r²SCAN's. The code is our DFT code, but for the channel's lattice and spin–orbit shift and the glass's ε∞, which are VASP's.", "check_against_measurements": {"summary": "This method failed its check, against internal photoemission from one group on 12 channels and photoemission from seven groups on silicon. Between channels, a change in the insulator's conduction edge over the channel's valence edge was 0.68 eV off (root mean square), where 0.5 was allowed and predicting no change gives 0.70. A change of insulator was 0.69 eV off for electrons, against 0.64, and 0.87 for holes, against 0.92. Without silica, both were about twice as far off as predicting no change. Against internal photoemission, the conduction edges of insulators other than silica lay 0.5 eV too low on silicon, on average, and 0.5 eV too high on germanium. Barriers for holes were 0.7 eV too high on average, and Al₂O₃'s and HfO₂'s on silicon 0.9 to 2.3 eV too high. Nine of the alloy channels weren't compared, SiGe among them. The channel's gap, which the barrier for electrons subtracts, is unchecked, as are the density, the permittivity and the bonds.", "properties": {}}, "caveats": ["The potential feels no long-range field, and it sets where the ions near the interface end up, and so the interface's dipole. Melting eight pairs again in r²SCAN moved their mean barriers by up to 0.7 eV, and the standard errors leave that out.", "A stack has a gap if r²SCAN gives it over 0.3 eV at its one k-point. The others are averaged in, and the mean is unsound if they are the majority.", "By our own rule, a cell is partly crystallised if its cations' strongest Bragg peak is over half a perfect crystal's. Glassy ones have 0.15 to 0.4 of it, and some lie between.", "The hybrid's gaps of these glasses can miss those of real films by about 2 eV either way. Silica's is 9.9 eV against a measured 8.9 (Afanas'ev and Stesmans, 2000)."], "this_stack": {"electron_barrier_ev": 0.984, "hole_barrier_ev": 3.391, "r2scan_gap_at_one_k_point_ev": 0.188}, "mean_of_all_stacks": {"electron_barrier_ev": 0.639, "hole_barrier_ev": 3.735, "percent_with_a_gap": 90.0}, "partly_crystallised": false, "strongest_bragg_peak_of_the_cations": 0.19, "mean_atom_of_the_channel_faces": {"bonds_to_insulator_anions": 2.125, "bonds_to_insulator_cations": 0.062, "bonds_along_the_face": 0.0, "share_with_under_four_bonds": 0.0}, "largest_force_left_ev_angstrom": 0.142, "quench_ps": 14.7, "structure_from_learned_potential": {"lattice_angstrom": [[10.99, 0.0, 0.0], [0.0, 10.99, 0.0], [0.0, 0.0, 31.757]], "sites_fractional": [["Si", 0.9796, 0.9676, 0.4337], ["Si", 0.2681, 0.2664, 0.4298], ["Si", 0.9802, 0.4802, 0.4299], ["Si", 0.2829, 0.7746, 0.4354], ["Si", 0.4867, 0.9824, 0.4308], ["Si", 0.8196, 0.2511, 0.4584], ["Si", 0.4813, 0.4616, 0.4345], ["Si", 0.7751, 0.7617, 0.4307], ["Ge", 0.1226, 0.3709, 0.3881], ["Si", 0.3797, 0.1257, 0.3888], ["Ge", 0.1267, 0.8635, 0.3916], ["Si", 0.382, 0.6212, 0.3936], ["Ge", 0.6315, 0.36, 0.3917], ["Si", 0.875, 0.1299, 0.3954], ["Ge", 0.6258, 0.8678, 0.3899], ["Si", 0.8791, 0.6235, 0.3871], ["Si", 0.9967, 0.2443, 0.3468], ["Ge", 0.2478, 0.0005, 0.347], ["Si", 0.0017, 0.7474, 0.3452], ["Ge", 0.2513, 0.5039, 0.3471], ["Si", 0.501, 0.2492, 0.3456], ["Ge", 0.751, 0.0042, 0.3482], ["Si", 0.4997, 0.7443, 0.3468], ["Ge", 0.7457, 0.499, 0.3463], ["Si", 0.1236, 0.1264, 0.3028], ["Si", 0.3764, 0.3736, 0.3028], ["Si", 0.1236, 0.6264, 0.3028], ["Si", 0.3764, 0.8736, 0.3028], ["Si", 0.6236, 0.1264, 0.3028], ["Si", 0.8764, 0.3736, 0.3028], ["Si", 0.6236, 0.6264, 0.3028], ["Si", 0.8764, 0.8736, 0.3028], ["Si", 0.9986, 0.0014, 0.2605], ["Si", 0.2514, 0.2486, 0.2605], ["Si", 0.9986, 0.5014, 0.2605], ["Si", 0.2514, 0.7486, 0.2605], ["Si", 0.4986, 0.0014, 0.2605], ["Si", 0.7514, 0.2486, 0.2605], ["Si", 0.4986, 0.5014, 0.2605], ["Si", 0.7514, 0.7486, 0.2605], ["Ge", 0.1236, 0.3736, 0.2173], ["Si", 0.3764, 0.1264, 0.2173], ["Ge", 0.1236, 0.8736, 0.2173], ["Si", 0.3764, 0.6264, 0.2173], ["Ge", 0.6236, 0.3736, 0.2173], ["Si", 0.8764, 0.1264, 0.2173], ["Ge", 0.6236, 0.8736, 0.2173], ["Si", 0.8764, 0.6264, 0.2173], ["Si", 0.9986, 0.2486, 0.173], ["Ge", 0.2514, 0.0014, 0.173], ["Si", 0.9986, 0.7486, 0.173], ["Ge", 0.2514, 0.5014, 0.173], ["Si", 0.4986, 0.2486, 0.173], ["Ge", 0.7514, 0.0014, 0.173], ["Si", 0.4986, 0.7486, 0.173], ["Ge", 0.7514, 0.5014, 0.173], ["Si", 0.1236, 0.1264, 0.1298], ["Si", 0.3764, 0.3736, 0.1298], ["Si", 0.1236, 0.6264, 0.1298], ["Si", 0.3764, 0.8736, 0.1298], ["Si", 0.6236, 0.1264, 0.1298], ["Si", 0.8764, 0.3736, 0.1298], ["Si", 0.6236, 0.6264, 0.1298], ["Si", 0.8764, 0.8736, 0.1298], ["Si", 0.9994, 0.0016, 0.0875], ["Si", 0.2601, 0.247, 0.0858], ["Si", 0.0011, 0.4978, 0.0874], ["Si", 0.2517, 0.752, 0.0849], ["Si", 0.4931, 0.004, 0.0869], ["Si", 0.7489, 0.2567, 0.0854], ["Si", 0.5005, 0.501, 0.0864], ["Si", 0.7538, 0.7467, 0.0877], ["Ge", 0.1333, 0.3739, 0.0451], ["Si", 0.3821, 0.1289, 0.0374], ["Ge", 0.1133, 0.8722, 0.0415], ["Si", 0.3851, 0.6309, 0.0422], ["Ge", 0.6068, 0.3661, 0.0391], ["Si", 0.8894, 0.1375, 0.0449], ["Ge", 0.6197, 0.8721, 0.0482], ["Si", 0.8783, 0.6216, 0.0442], ["Si", 0.025, 0.2474, 0.9988], ["Ge", 0.2161, 0.0242, 0.9976], ["Si", 0.0148, 0.72, 0.9983], ["Ge", 0.2395, 0.5205, 0.9989], ["Si", 0.526, 0.1778, 0.9809], ["Ge", 0.7424, 0.015, 0.0093], ["Si", 0.5261, 0.7377, 0.9989], ["Ge", 0.7329, 0.519, 0.9972], ["Ga", 0.7669, 0.2154, 0.85], ["O", 0.328, 0.3373, 0.5873], ["O", 0.0701, 0.6011, 0.5514], ["O", 0.6389, 0.6534, 0.981], ["O", 0.4111, 0.7738, 0.6312], ["Zr", 0.7951, 0.8035, 0.9252], ["O", 0.9825, 0.6785, 0.6275], ["O", 0.2221, 0.1079, 0.5518], ["O", 0.9004, 0.8053, 0.7139], ["O", 0.7014, 0.0504, 0.5465], ["O", 0.7035, 0.077, 0.7696], ["Ga", 0.1266, 0.6187, 0.732], ["Ga", 0.0386, 0.2434, 0.8284], ["O", 0.1564, 0.3356, 0.6988], ["O", 0.9709, 0.0648, 0.5623], ["O", 0.7929, 0.1203, 0.6293], ["O", 0.3879, 0.362, 0.6789], ["O", 0.9132, 0.1303, 0.8346], ["Ga", 0.2498, 0.0433, 0.6824], ["O", 0.789, 0.5859, 0.5655], ["Zr", 0.3276, 0.1126, 0.7794], ["O", 0.3202, 0.3037, 0.7757], ["O", 0.4391, 0.9786, 0.8011], ["O", 0.0316, 0.9461, 0.643], ["O", 0.7834, 0.5007, 0.943], ["O", 0.527, 0.4982, 0.4828], ["O", 0.9107, 0.9481, 0.7776], ["Ga", 0.5891, 0.0417, 0.8128], ["O", 0.894, 0.1727, 0.493], ["O", 0.372, 0.3639, 0.4487], ["Ga", 0.1526, 0.4485, 0.5666], ["Zr", 0.8689, 0.979, 0.5218], ["O", 0.5218, 0.1073, 0.6317], ["O", 0.0011, 0.2176, 0.6456], ["Zr", 0.0726, 0.8726, 0.7629], ["O", 0.9467, 0.7558, 0.9551], ["O", 0.8875, 0.8199, 0.5459], ["O", 0.841, 0.2868, 0.8937], ["O", 0.261, 0.7154, 0.8531], ["O", 0.5198, 0.2872, 0.9467], ["O", 0.6081, 0.5423, 0.8267], ["Ga", 0.041, 0.2123, 0.7034], ["O", 0.8404, 0.8964, 0.8778], ["O", 0.0682, 0.3275, 0.5439], ["O", 0.6727, 0.3706, 0.6378], ["Zr", 0.5808, 0.765, 0.6728], ["Ga", 0.0004, 0.8038, 0.6666], ["O", 0.2594, 0.1589, 0.6395], ["Ga", 0.0198, 0.5198, 0.6481], ["O", 0.6716, 0.7355, 0.7305], ["O", 0.4841, 0.2288, 0.5371], ["O", 0.1263, 0.0788, 0.7241], ["Ga", 0.8511, 0.4553, 0.8081], ["O", 0.5544, 0.0303, 0.472], ["Ga", 0.16, 0.6102, 0.5021], ["O", 0.083, 0.5654, 0.878], ["O", 0.4983, 0.1954, 0.8011], ["Ga", 0.5255, 0.2021, 0.8956], ["O", 0.8596, 0.8783, 0.45], ["O", 0.5091, 0.0618, 0.9469], ["Zr", 0.4079, 0.9356, 0.9205], ["O", 0.9894, 0.3677, 0.7961], ["Ga", 0.0955, 0.6972, 0.843], ["O", 0.1439, 0.7688, 0.7007], ["Zr", 0.6499, 0.6027, 0.5198], ["O", 0.2413, 0.738, 0.4823], ["O", 0.7238, 0.646, 0.6537], ["Ga", 0.5382, 0.0941, 0.691], ["O", 0.0979, 0.3034, 0.8814], ["O", 0.5858, 0.3409, 0.8676], ["O", 0.6131, 0.2339, 0.7104], ["O", 0.4383, 0.9896, 0.5603], ["O", 0.4238, 0.7854, 0.7131], ["Ga", 0.7418, 0.233, 0.7491], ["O", 0.2508, 0.9613, 0.9472], ["Zr", 0.9516, 0.4178, 0.907], ["Ga", 0.9592, 0.0743, 0.62], ["O", 0.1609, 0.4645, 0.6246], ["O", 0.7321, 0.6803, 0.4704], ["O", 0.463, 0.8056, 0.9595], ["Zr", 0.6526, 0.5052, 0.8912], ["Zr", 0.2988, 0.5489, 0.8885], ["O", 0.1133, 0.1419, 0.9794], ["Ga", 0.3455, 0.8322, 0.8164], ["O", 0.4381, 0.7029, 0.7934], ["O", 0.6445, 0.1044, 0.8644], ["Zr", 0.3652, 0.1436, 0.5844], ["O", 0.6624, 0.1538, 0.9979], ["Ga", 0.2971, 0.3864, 0.7285], ["O", 0.5451, 0.7363, 0.5303], ["Ga", 0.7426, 0.5154, 0.6173], ["Zr", 0.0867, 0.1697, 0.5179], ["Zr", 0.8099, 0.609, 0.7208], ["O", 0.4735, 0.5805, 0.892], ["O", 0.2756, 0.4857, 0.9459], ["O", 0.1932, 0.2098, 0.4682], ["O", 0.6812, 0.6977, 0.8896], ["Zr", 0.7471, 0.901, 0.748], ["O", 0.8886, 0.4327, 0.6313], ["O", 0.3856, 0.0971, 0.717], ["Ga", 0.6608, 0.0437, 0.606], ["O", 0.8292, 0.502, 0.8636], ["Ga", 0.933, 0.6797, 0.5707], ["O", 0.845, 0.5983, 0.7799], ["O", 0.4582, 0.8468, 0.8661], ["O", 0.9964, 0.5555, 0.7039], ["O", 0.7326, 0.4479, 0.7187], ["Ga", 0.2517, 0.3289, 0.6455], ["O", 0.634, 0.8739, 0.6135], ["O", 0.8716, 0.2366, 0.7114], ["O", 0.8797, 0.387, 0.4515], ["O", 0.3722, 0.1379, 0.8836], ["O", 0.2756, 0.5535, 0.7324], ["O", 0.3359, 0.3947, 0.8537], ["Ga", 0.4323, 0.6301, 0.7397], ["O", 0.6309, 0.9503, 0.6974], ["O", 0.9781, 0.3453, 0.965], ["O", 0.1241, 0.6298, 0.9853], ["Zr", 0.5808, 0.7245, 0.8361], ["O", 0.739, 0.3167, 0.8004], ["O", 0.0285, 0.9947, 0.4815], ["O", 0.7504, 0.9385, 0.9608], ["O", 0.0557, 0.5586, 0.463], ["Ga", 0.2537, 0.2467, 0.8686], ["Ga", 0.6039, 0.1435, 0.5091], ["O", 0.513, 0.5904, 0.6859], ["O", 0.0558, 0.8598, 0.8322], ["O", 0.2716, 0.5016, 0.5272], ["Ga", 0.3039, 0.8366, 0.6767], ["Zr", 0.4875, 0.3763, 0.8103], ["O", 0.185, 0.158, 0.8222], ["Zr", 0.4883, 0.8344, 0.5783], ["O", 0.0906, 0.693, 0.7814], ["O", 0.6824, 0.2596, 0.4772], ["Ga", 0.8282, 0.2803, 0.6532], ["O", 0.2382, 0.9223, 0.7801], ["O", 0.4902, 0.4635, 0.7533], ["O", 0.6651, 0.8676, 0.8051], ["Zr", 0.4317, 0.4069, 0.5381], ["Ga", 0.9248, 0.964, 0.8368], ["O", 0.3797, 0.8845, 0.4422], ["Zr", 0.5682, 0.4153, 0.6909], ["O", 0.5601, 0.4952, 0.5652]]}, "structure_after_r2scan": {"lattice_angstrom": [[10.99, 0.0, 0.0], [0.0, 10.99, 0.0], [0.0, 0.0, 31.757]], "sites_fractional": [["Si", 0.9766, 0.9699, 0.4349], ["Si", 0.2627, 0.2653, 0.4304], ["Si", 0.981, 0.4798, 0.4313], ["Si", 0.282, 0.7772, 0.4372], ["Si", 0.4859, 0.9836, 0.4318], ["Si", 0.8164, 0.2518, 0.4591], ["Si", 0.4718, 0.4638, 0.4385], ["Si", 0.7721, 0.7647, 0.4309], ["Ge", 0.1205, 0.3711, 0.3885], ["Si", 0.3776, 0.1261, 0.3906], ["Ge", 0.1256, 0.8663, 0.3926], ["Si", 0.3787, 0.6225, 0.3941], ["Ge", 0.6164, 0.3766, 0.3905], ["Si", 0.8724, 0.131, 0.3952], ["Ge", 0.623, 0.8692, 0.3903], ["Si", 0.8811, 0.6263, 0.3892], ["Si", 0.9962, 0.244, 0.3467], ["Ge", 0.2486, 0.0011, 0.3472], ["Si", 0.0023, 0.7479, 0.3456], ["Ge", 0.2506, 0.5027, 0.347], ["Si", 0.4993, 0.2466, 0.3462], ["Ge", 0.751, 0.0033, 0.3479], ["Si", 0.4993, 0.7439, 0.3471], ["Ge", 0.7498, 0.5019, 0.3472], ["Si", 0.1236, 0.1264, 0.3028], ["Si", 0.3764, 0.3736, 0.3028], ["Si", 0.1236, 0.6264, 0.3028], ["Si", 0.3764, 0.8736, 0.3028], ["Si", 0.6236, 0.1264, 0.3028], ["Si", 0.8764, 0.3736, 0.3028], ["Si", 0.6236, 0.6264, 0.3028], ["Si", 0.8764, 0.8736, 0.3028], ["Si", 0.9986, 0.0014, 0.2605], ["Si", 0.2514, 0.2486, 0.2605], ["Si", 0.9986, 0.5014, 0.2605], ["Si", 0.2514, 0.7486, 0.2605], ["Si", 0.4986, 0.0014, 0.2605], ["Si", 0.7514, 0.2486, 0.2605], ["Si", 0.4986, 0.5014, 0.2605], ["Si", 0.7514, 0.7486, 0.2605], ["Ge", 0.1236, 0.3736, 0.2173], ["Si", 0.3764, 0.1264, 0.2173], ["Ge", 0.1236, 0.8736, 0.2173], ["Si", 0.3764, 0.6264, 0.2173], ["Ge", 0.6236, 0.3736, 0.2173], ["Si", 0.8764, 0.1264, 0.2173], ["Ge", 0.6236, 0.8736, 0.2173], ["Si", 0.8764, 0.6264, 0.2173], ["Si", 0.9986, 0.2486, 0.173], ["Ge", 0.2514, 0.0014, 0.173], ["Si", 0.9986, 0.7486, 0.173], ["Ge", 0.2514, 0.5014, 0.173], ["Si", 0.4986, 0.2486, 0.173], ["Ge", 0.7514, 0.0014, 0.173], ["Si", 0.4986, 0.7486, 0.173], ["Ge", 0.7514, 0.5014, 0.173], ["Si", 0.1236, 0.1264, 0.1298], ["Si", 0.3764, 0.3736, 0.1298], ["Si", 0.1236, 0.6264, 0.1298], ["Si", 0.3764, 0.8736, 0.1298], ["Si", 0.6236, 0.1264, 0.1298], ["Si", 0.8764, 0.3736, 0.1298], ["Si", 0.6236, 0.6264, 0.1298], ["Si", 0.8764, 0.8736, 0.1298], ["Si", 0.9979, 0.0023, 0.0879], ["Si", 0.2585, 0.2481, 0.0861], ["Si", 0.0005, 0.4978, 0.0881], ["Si", 0.2504, 0.7528, 0.0851], ["Si", 0.4924, 0.0047, 0.0874], ["Si", 0.7472, 0.2572, 0.0851], ["Si", 0.4999, 0.5018, 0.0866], ["Si", 0.7527, 0.7471, 0.0883], ["Ge", 0.1309, 0.3753, 0.0453], ["Si", 0.3799, 0.1283, 0.0382], ["Ge", 0.1098, 0.8718, 0.0422], ["Si", 0.384, 0.6315, 0.0424], ["Ge", 0.6014, 0.3647, 0.0388], ["Si", 0.8863, 0.1362, 0.045], ["Ge", 0.6205, 0.8746, 0.049], ["Si", 0.8749, 0.6188, 0.0452], ["Si", 0.0225, 0.2459, 0.0005], ["Ge", 0.2142, 0.0239, 0.0002], ["Si", 0.0095, 0.7188, 0.0007], ["Ge", 0.2362, 0.5227, 0.0003], ["Si", 0.5242, 0.187, 0.9843], ["Ge", 0.7412, 0.0142, 0.0087], ["Si", 0.5257, 0.7419, 0.0007], ["Ge", 0.7278, 0.5188, 0.9992], ["Ga", 0.7518, 0.2035, 0.852], ["O", 0.3283, 0.3347, 0.5917], ["O", 0.0672, 0.6048, 0.5529], ["O", 0.6418, 0.6604, 0.9824], ["O", 0.3906, 0.7696, 0.6311], ["Zr", 0.7802, 0.7892, 0.9291], ["O", 0.9681, 0.6729, 0.6282], ["O", 0.2171, 0.1064, 0.5528], ["O", 0.8855, 0.7941, 0.7149], ["O", 0.6938, 0.0506, 0.5478], ["O", 0.6858, 0.065, 0.7712], ["Ga", 0.1091, 0.6089, 0.7312], ["Ga", 0.0225, 0.2275, 0.8308], ["O", 0.1407, 0.3237, 0.7011], ["O", 0.9645, 0.0636, 0.5631], ["O", 0.7792, 0.1111, 0.6304], ["O", 0.3698, 0.3521, 0.681], ["O", 0.8971, 0.115, 0.8374], ["Ga", 0.23, 0.0347, 0.6828], ["O", 0.7863, 0.583, 0.5642], ["Zr", 0.3119, 0.1031, 0.7805], ["O", 0.3025, 0.2942, 0.7779], ["O", 0.4221, 0.9692, 0.8022], ["O", 0.0161, 0.9405, 0.644], ["O", 0.7715, 0.4943, 0.9442], ["O", 0.5204, 0.4941, 0.4869], ["O", 0.892, 0.9361, 0.7791], ["Ga", 0.5718, 0.0313, 0.8148], ["O", 0.8887, 0.1739, 0.4944], ["O", 0.3637, 0.3652, 0.4499], ["Ga", 0.1437, 0.4514, 0.5679], ["Zr", 0.8609, 0.9793, 0.5224], ["O", 0.5082, 0.0991, 0.6334], ["O", 0.985, 0.2128, 0.6467], ["Zr", 0.0546, 0.8627, 0.764], ["O", 0.9359, 0.7509, 0.958], ["O", 0.8775, 0.8216, 0.5478], ["O", 0.8272, 0.2775, 0.8949], ["O", 0.243, 0.7046, 0.8524], ["O", 0.5138, 0.2932, 0.9484], ["O", 0.5933, 0.5299, 0.8275], ["Ga", 0.0213, 0.204, 0.7048], ["O", 0.8254, 0.875, 0.8795], ["O", 0.066, 0.327, 0.5449], ["O", 0.6543, 0.3555, 0.6395], ["Zr", 0.5652, 0.7533, 0.6736], ["Ga", 0.9834, 0.798, 0.6675], ["O", 0.2446, 0.1507, 0.6399], ["Ga", 0.9976, 0.5111, 0.6469], ["O", 0.6574, 0.7238, 0.73], ["O", 0.4805, 0.2308, 0.5391], ["O", 0.1058, 0.0673, 0.724], ["Ga", 0.8344, 0.4413, 0.8083], ["O", 0.5559, 0.0298, 0.473], ["Ga", 0.1614, 0.6094, 0.504], ["O", 0.0673, 0.5533, 0.8785], ["O", 0.4807, 0.1848, 0.8024], ["Ga", 0.5131, 0.1952, 0.8996], ["O", 0.8554, 0.8816, 0.4506], ["O", 0.5014, 0.0697, 0.9488], ["Zr", 0.4013, 0.9387, 0.9224], ["O", 0.9727, 0.3515, 0.7983], ["Ga", 0.0782, 0.683, 0.8423], ["O", 0.1285, 0.7607, 0.7008], ["Zr", 0.6507, 0.6027, 0.5195], ["O", 0.2407, 0.7382, 0.4841], ["O", 0.7003, 0.6323, 0.6519], ["Ga", 0.5204, 0.0825, 0.6928], ["O", 0.0834, 0.2917, 0.8825], ["O", 0.5728, 0.3289, 0.8684], ["O", 0.5916, 0.2234, 0.713], ["O", 0.4336, 0.9885, 0.5614], ["O", 0.4065, 0.7755, 0.7136], ["Ga", 0.7232, 0.2204, 0.7502], ["O", 0.2463, 0.9561, 0.95], ["Zr", 0.9404, 0.4079, 0.9078], ["Ga", 0.9459, 0.0697, 0.6204], ["O", 0.1431, 0.4546, 0.6261], ["O", 0.7275, 0.6855, 0.4711], ["O", 0.4649, 0.8104, 0.9609], ["Zr", 0.6429, 0.4925, 0.8925], ["Zr", 0.2846, 0.5428, 0.8888], ["O", 0.1143, 0.1431, 0.9814], ["Ga", 0.3297, 0.8234, 0.8176], ["O", 0.422, 0.6937, 0.7942], ["O", 0.6289, 0.0935, 0.8659], ["Zr", 0.3583, 0.1408, 0.5862], ["O", 0.6634, 0.1527, 0.9966], ["Ga", 0.2815, 0.3772, 0.7307], ["O", 0.5386, 0.7268, 0.5335], ["Ga", 0.7136, 0.5035, 0.6133], ["Zr", 0.0819, 0.1689, 0.5188], ["Zr", 0.7946, 0.5968, 0.7206], ["O", 0.4592, 0.5765, 0.8896], ["O", 0.2672, 0.4854, 0.9467], ["O", 0.1869, 0.2084, 0.4688], ["O", 0.6681, 0.6834, 0.8911], ["Zr", 0.7278, 0.8891, 0.7505], ["O", 0.8655, 0.4259, 0.6301], ["O", 0.3661, 0.0854, 0.7178], ["Ga", 0.6466, 0.0363, 0.6066], ["O", 0.8138, 0.4894, 0.8638], ["Ga", 0.9252, 0.6794, 0.571], ["O", 0.8325, 0.5824, 0.779], ["O", 0.4388, 0.8391, 0.8681], ["O", 0.9798, 0.544, 0.7031], ["O", 0.7132, 0.4385, 0.7196], ["Ga", 0.2334, 0.32, 0.6479], ["O", 0.6174, 0.8671, 0.6144], ["O", 0.8522, 0.2281, 0.7121], ["O", 0.8772, 0.3874, 0.4519], ["O", 0.3596, 0.1322, 0.8862], ["O", 0.2581, 0.5442, 0.7334], ["O", 0.3217, 0.385, 0.8556], ["Ga", 0.4154, 0.6198, 0.741], ["O", 0.6115, 0.939, 0.6994], ["O", 0.9723, 0.3407, 0.9658], ["O", 0.1217, 0.6326, 0.9871], ["Zr", 0.5601, 0.7096, 0.8399], ["O", 0.7232, 0.303, 0.8014], ["O", 0.0237, 0.9946, 0.483], ["O", 0.7412, 0.9336, 0.9606], ["O", 0.0561, 0.5514, 0.4664], ["Ga", 0.2399, 0.2372, 0.8698], ["Ga", 0.5996, 0.1462, 0.5098], ["O", 0.4942, 0.5804, 0.6873], ["O", 0.0374, 0.8457, 0.8321], ["O", 0.2722, 0.504, 0.5321], ["Ga", 0.2879, 0.827, 0.6774], ["Zr", 0.4713, 0.3662, 0.8121], ["O", 0.1706, 0.1451, 0.8241], ["Zr", 0.4726, 0.8292, 0.5789], ["O", 0.0729, 0.6817, 0.7808], ["O", 0.6787, 0.2621, 0.4775], ["Ga", 0.8102, 0.2737, 0.6534], ["O", 0.2203, 0.9126, 0.7813], ["O", 0.4714, 0.453, 0.7548], ["O", 0.6461, 0.854, 0.8068], ["Zr", 0.4318, 0.4076, 0.5449], ["Ga", 0.9051, 0.948, 0.8389], ["O", 0.3795, 0.886, 0.4449], ["Zr", 0.5507, 0.4043, 0.6918], ["O", 0.5709, 0.4906, 0.571]]}, "definitions": "The barrier for holes is the channel's valence edge less the insulator's, and that for electrons is the insulator's conduction edge less the channel's. By our own rule, the glass's valence edge passes over one filled level for every 20 anions, which in oxides usually puts it 0.2 to 0.7 eV under the highest, and with nitrogen can put it further. Its conduction edge passes over up to as many empty levels that are spread over fewer than ten atoms.", "run_times": ["r²SCAN and HSE06 on the channel's crystal in our DFT code (8 atoms): 120 s on 16 vCPUs (Intel Xeon).", "melt, quench and vibrations of the glass with PET-MAD, 6 runs (108 atoms): 845 to 2,530 s each on 4 vCPUs (AMD EPYC, Intel Xeon).", "r²SCAN relaxation of the glass in our DFT code, 6 runs (108 atoms): 100 to 278 s each on 16 vCPUs (AMD EPYC, Intel Xeon).", "levels of the glass in our DFT code, once with HSE06 and twice with dielectric-dependent PBE0, 6 runs (108 atoms): 224 to 487 s each on 16 vCPUs (AMD EPYC, Intel Xeon).", "melt and quench of the insulator on the channel with PET-MAD, 10 runs (231 atoms): 734 to 1,105 s each on 16 vCPUs (AMD EPYC, Intel Xeon).", "r²SCAN relaxation of the stack in our DFT code, 10 runs (231 atoms): 172 to 431 s each on 16 vCPUs (Intel Xeon)."]}